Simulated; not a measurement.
{"formula": "K2TiO3", "space_group": "Cmcm", "property": "point defect", "of": {"defect": "O vacancy", "site": ["O", "8e", 0.3737, 0, 0]}, "method": {"name": "r²SCAN supercell at one k-point, searched from several starting structures in PBEsol, corrected for its size, and set against HSE06's band edges", "program": "VASP 6.6.1, with our DFT code for the band edges and the permittivity, and pydefect 0.10.1 for the correction", "known_error": "Seven anion vacancies' levels were 0.6 eV from measured ones on average; formation energies were 0.5 eV off for Schottky and Frenkel pairs, nearly all in halides, and a like calculation of neutral oxygen vacancies was 0.8 eV off."}, "notes": ["In such a compound of Ti, HSE06's gap may be too wide as well as too narrow, and the levels' depths err with it. The edges' error also passes into the formation energies of charged states, and of those with a shallow or localised carrier.", "The remaining notes are on the crystal's structure and ground state.", "In a wide-gap oxide of Ti, V, Nb, Ta, Mo or W, the gap in r²SCAN is typically 0 to 15% below the measured edge of absorption, by our tests."], "caution": "Some of these results are doubtful; see the notes after them.", "structure": {"cell": {"a": 10.029, "b": 6.955, "c": 5.446}, "sites": [["K", "8g", 0.1624, 0.1482, 0.25], ["Ti", "4c", 0, 0.5852, 0.25], ["O", "4c", 0, 0.8379, 0.25], ["O", "8e", 0.3737, 0, 0]], "relaxed_in": "r²SCAN", "starting_structure": "a calculated one from the Materials Project"}, "values": {"host_band_gap_eV": 5.19, "stable_charges": [2, 1, 0], "further_charges_may_be_stable": true, "transition_levels": [{"charges": "+2/+1", "above_valence_band_eV": 2.82, "below_conduction_band_eV": 2.37}, {"charges": "+1/0", "above_valence_band_eV": 3.66, "below_conduction_band_eV": 1.53}], "formation_energy_with_fermi_level_at_valence_band_top_eV": {"+2": -5.48, "+1": -2.66, "0": 1.0}, "formation_energy_with_fermi_level_in_mid_gap_eV": -0.29, "growth_for_these_energies": {"favours_the_defect": "most", "chemical_potentials_from_elements_at_0_K_eV": {"O": -5.16}, "in_equilibrium_with": ["elemental K", "solid TiO from the Materials Project"]}, "opposite_growth": {"chemical_potentials_from_elements_at_0_K_eV": {"O": -1.1}, "in_equilibrium_with": ["O₂ gas at 1000 K and 1 bar"], "adds_to_formation_energy_eV": 4.06}, "unpaired_electrons": {"+2": 0, "+1": 1, "0": 0}, "capture_of_a_carrier": {"charge_before": 1, "captures": "hole", "zero_phonon_line_eV": 2.82, "relaxation_energy_eV": 1.34, "mean_phonon_energy_meV": 53, "huang_rhys_factor": 25.1, "classical_barrier_to_nonradiative_capture_eV": 0.41, "emission_peak_if_radiative_eV": 1.48, "emission_width_at_300_K_eV": 0.71}}, "ground_state": {"method": "r²SCAN", "program": "our DFT code", "energy_above_hull_meV_per_atom": 0, "magnetic_order": "none"}, "notes_on_the_results": {"notes": ["Charges from +2 to 0 were calculated, in a supercell of 72 atoms whose images lie 10.0 Å apart. There, at one mean-value k-point, away from Γ, VASP relaxed seven defect structures with PBEsol, and then, with r²SCAN, the best at each charge that the defect held. A relaxation stops, often at its first step in the second functional, once it is predicted to gain under 4 meV more in the first or 8 meV in the second, and that gain is counted. One that runs out of steps may have up to 50 meV left. The size correction (after Kumagai and Oba) uses a static permittivity of 7 to 24 by axis. Of two sites it is on the one that is lowest at a charge of +2, by 1.77 eV in PBEsol. Its other charges were started only there, and on another site its levels may differ.", "Aligned by the mean electrostatic potential, HSE06's valence-band top lies 0.69 eV below r²SCAN's, and its conduction-band bottom 0.54 eV above r²SCAN's, whose gap is 3.96 eV with the supercell's settings. Unless it is said below, a deep level stays put while those edges move, so its depth changes by that edge's shift.", "At a charge of +2, its 2 nearest Ti (at first 1.95 Å away) move about 0.25 Å outwards. At a charge of +1, with one unpaired electron and 64% of the atoms' spin on two Ti, its 2 nearest Ti (at first 1.95 Å away) move about 0.1 Å outwards. At a charge of 0, its 2 nearest Ti (at first 1.95 Å away) move about 0.05 Å outwards.", "At a charge of +1 the defect can capture a hole from the valence-band top, which frees 2.82 eV. The atoms then move, by 3.6 amu^½ Å in mass-weighted distance, and give 1.34 eV to phonons, so the emission peaks at 1.48 eV. Of that relaxation, 0.40 eV is the correction for the cell's size, mostly for the ions' polarisation beyond it. The motion and its forces are only those within the cell. By the forces that set off that motion, the phonons' mean energy is 53 meV, and so the Huang–Rhys factor is 25. That makes the band 0.63 eV wide at half its height in the cold, and 0.71 eV at 300 K. The two states' parabolas cross 0.41 eV up, which is the classical barrier to capture without light. Any error in HSE06's gap passes into these energies. Stiff modes rule the phonons' mean energy, so the Huang–Rhys factor is a lower bound. The hole is taken from its band's edge, though by this method it first traps itself in this crystal, by 0.72 eV, which would lower the zero-phonon line by as much. In our tests in GaN, this method's emission peaks were 0.15 to 0.9 eV too low.", "No run was made at a negative charge, since the search stops where PBEsol shows no level of the defect's own for more electrons, so such a state isn't ruled out.", "O₂ is taken as no richer than at 1000 K and 1 bar, and all else is at 0 K. With the Fermi level less than 2.74 eV above the valence-band top its energy is below zero, so it would form until it had pushed the Fermi level back."]}, "run_times": {"this_property": ["Our DFT code, r²SCAN single point (12 atoms, 75 k-points): 8 s on 4 vCPUs (AMD EPYC).", "Our DFT code, HSE06 single point with band energies (12 atoms, 36 k-points, bands at 2 k-points): 36 s on 16 vCPUs (AMD EPYC).", "Our DFT code, r²SCAN single point with band energies (12 atoms, 90 k-points, bands at 4 k-points): 8 s on 4 vCPUs (AMD EPYC).", "Our DFT code, r²SCAN DFPT Γ-point phonons, permittivity and Born charges with their ground state (12 atoms, 75 k-points, further k-points of its own for the field's response): 27 s on 16 vCPUs (AMD EPYC).", "pydefect, finite-size charge corrections, 9 runs: 2 to 4 s each on 4 vCPUs (AMD EPYC), summing to 26 s.", "Its runs, timed or not, include those on the perfect crystal, and any on an element, but not those behind its hull of competing phases."]}}